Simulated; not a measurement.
{"material": "amorphous Al₀.₈Si₀.₂O₀.₆₄N₀.₆₄ on InGaAs₂", "family": "amorphous insulators on silicon, germanium and other cubic channels", "design": {"channel": "InGaAs2", "host": "Al", "guest": "Si", "share": 0.2, "nitrogen": 0.5}, "what": "one periodic stack of amorphous Al₀.₈Si₀.₂O₀.₆₄N₀.₆₄ and InGaAs₂(001), with two interfaces", "formula": "Al64Ga24In24As40N56O56Si16", "method": "A stack is periodic, with two abrupt interfaces on InGaAs₂(001), and has no native oxide, interlayer, hydrogen or fixed charge. Both of the channel's faces end in Ga and In. The insulator has just enough extra anions to take the electrons of the faces' cut bonds. The channel is an unstrained, ordered cell of eight atoms, and not a random alloy. The insulator was melted and quenched between the faces by the learned potential PET-MAD, with every mass set to 25 u, under restraints that keep the channel whole, its back bonds free of anions, the anions apart and the film unpolarised. Then r²SCAN relaxed it for up to about eight steps at one k-point, with the channel's inner planes held, and lined up the two sides by the potentials at their atoms. The insulator's edges are medians over 6 cells of the glass alone, which PET-MAD quenched and r²SCAN relaxed. They are from PBE0 with 1/ε∞ of exact exchange, in one snapshot of PET-MAD's zero-point and 300 K vibrations. The channel's edges are HSE06's at r²SCAN's lattice, with the valence edge raised as spin–orbit coupling raises r²SCAN's. The code is our DFT code, but for the channel's lattice and spin–orbit shift and the glass's ε∞, which are VASP's.", "check_against_measurements": {"summary": "This method failed its check, against internal photoemission from one group on 12 channels and photoemission from seven groups on silicon. Between channels, a change in the insulator's conduction edge over the channel's valence edge was 0.68 eV off (root mean square), where 0.5 was allowed and predicting no change gives 0.70. A change of insulator was 0.69 eV off for electrons, against 0.64, and 0.87 for holes, against 0.92. Without silica, both were about twice as far off as predicting no change. Against internal photoemission, the conduction edges of insulators other than silica lay 0.5 eV too low on silicon, on average, and 0.5 eV too high on germanium. Barriers for holes were 0.7 eV too high on average, and Al₂O₃'s and HfO₂'s on silicon 0.9 to 2.3 eV too high. Nine of the alloy channels weren't compared, SiGe among them. The channel's gap, which the barrier for electrons subtracts, is unchecked, as are the density, the permittivity and the bonds.", "properties": {}}, "caveats": ["The potential feels no long-range field, and it sets where the ions near the interface end up, and so the interface's dipole. Melting eight pairs again in r²SCAN moved their mean barriers by up to 0.7 eV, and the standard errors leave that out.", "A stack has a gap if r²SCAN gives it over 0.3 eV at its one k-point. The others are averaged in, and the mean is unsound if they are the majority.", "By our own rule, a cell is partly crystallised if its cations' strongest Bragg peak is over half a perfect crystal's. Glassy ones have 0.15 to 0.4 of it, and some lie between.", "The hybrid's gaps of these glasses can miss those of real films by about 2 eV either way. Silica's is 9.9 eV against a measured 8.9 (Afanas'ev and Stesmans, 2000)."], "against_photoemission": "This very pair wasn't compared. In the check's Al₂O₃ on InGaAs₂, the insulator's conduction edge over the channel's valence edge is 0.27 eV below one group's measured value, and the barrier for holes is 1.33 eV above what follows from that group's gap of the insulator. Nitrogen moves the valence edge, and this design may miss by another amount.", "this_stack": {"electron_barrier_ev": 1.961, "hole_barrier_ev": 2.634, "r2scan_gap_at_one_k_point_ev": 0.907}, "mean_of_all_stacks": {"electron_barrier_ev": 2.698, "hole_barrier_ev": 1.896, "percent_with_a_gap": 70.0}, "partly_crystallised": false, "strongest_bragg_peak_of_the_cations": 0.157, "mean_atom_of_the_channel_faces": {"bonds_to_insulator_anions": 1.875, "bonds_to_insulator_cations": 0.375, "bonds_along_the_face": 0.0, "share_with_under_four_bonds": 0.312}, "largest_force_left_ev_angstrom": 0.087, "quench_ps": 13.8, "structure_from_learned_potential": {"lattice_angstrom": [[11.782, 0.0, 0.0], [0.0, 11.782, 0.0], [0.0, 0.0, 33.678]], "sites_fractional": [["Ga", 0.0238, 0.0259, 0.4316], ["In", 0.2744, 0.3684, 0.4504], ["Ga", 0.0112, 0.458, 0.4597], ["In", 0.2938, 0.7716, 0.4418], ["Ga", 0.4781, 0.9769, 0.4337], ["In", 0.7833, 0.2632, 0.4252], ["Ga", 0.5383, 0.5078, 0.4269], ["In", 0.7449, 0.7165, 0.4279], ["As", 0.1145, 0.3893, 0.3963], ["As", 0.381, 0.1448, 0.4039], ["As", 0.1283, 0.8727, 0.3982], ["As", 0.4009, 0.6352, 0.3911], ["As", 0.6242, 0.3641, 0.3862], ["As", 0.9018, 0.1236, 0.3849], ["As", 0.6214, 0.8746, 0.3936], ["As", 0.9093, 0.6194, 0.3921], ["Ga", 0.0128, 0.2582, 0.3472], ["In", 0.2583, 0.0103, 0.3536], ["Ga", 0.0024, 0.7535, 0.3496], ["In", 0.2559, 0.5091, 0.3503], ["Ga", 0.4946, 0.2397, 0.3502], ["In", 0.7509, 0.9996, 0.3484], ["Ga", 0.5057, 0.7581, 0.3471], ["In", 0.7608, 0.5106, 0.3486], ["As", 0.1151, 0.125, 0.3061], ["As", 0.385, 0.375, 0.3061], ["As", 0.1151, 0.625, 0.3061], ["As", 0.385, 0.875, 0.3061], ["As", 0.6151, 0.125, 0.3061], ["As", 0.885, 0.375, 0.3061], ["As", 0.6151, 0.625, 0.3061], ["As", 0.885, 0.875, 0.3061], ["Ga", 0.0, 0.0, 0.2624], ["In", 0.25, 0.25, 0.2624], ["Ga", 0.0, 0.5, 0.2624], ["In", 0.25, 0.75, 0.2624], ["Ga", 0.5, 0.0, 0.2624], ["In", 0.75, 0.25, 0.2624], ["Ga", 0.5, 0.5, 0.2624], ["In", 0.75, 0.75, 0.2624], ["As", 0.1151, 0.375, 0.2186], ["As", 0.385, 0.125, 0.2186], ["As", 0.1151, 0.875, 0.2186], ["As", 0.385, 0.625, 0.2186], ["As", 0.6151, 0.375, 0.2186], ["As", 0.885, 0.125, 0.2186], ["As", 0.6151, 0.875, 0.2186], ["As", 0.885, 0.625, 0.2186], ["Ga", 0.0, 0.25, 0.1749], ["In", 0.25, 0.0, 0.1749], ["Ga", 0.0, 0.75, 0.1749], ["In", 0.25, 0.5, 0.1749], ["Ga", 0.5, 0.25, 0.1749], ["In", 0.75, 0.0, 0.1749], ["Ga", 0.5, 0.75, 0.1749], ["In", 0.75, 0.5, 0.1749], ["As", 0.1151, 0.125, 0.1312], ["As", 0.385, 0.375, 0.1312], ["As", 0.1151, 0.625, 0.1312], ["As", 0.385, 0.875, 0.1312], ["As", 0.6151, 0.125, 0.1312], ["As", 0.885, 0.375, 0.1312], ["As", 0.6151, 0.625, 0.1312], ["As", 0.885, 0.875, 0.1312], ["Ga", 0.0018, 0.001, 0.0884], ["In", 0.2426, 0.2588, 0.0867], ["Ga", 0.9969, 0.5058, 0.086], ["In", 0.2407, 0.7561, 0.0832], ["Ga", 0.4947, 0.0069, 0.09], ["In", 0.7402, 0.2644, 0.0862], ["Ga", 0.5021, 0.5009, 0.0856], ["In", 0.7472, 0.7526, 0.0861], ["As", 0.1232, 0.4011, 0.0413], ["As", 0.3858, 0.1316, 0.0474], ["As", 0.1102, 0.8963, 0.0356], ["As", 0.3911, 0.6335, 0.0447], ["As", 0.6226, 0.3948, 0.0357], ["As", 0.8831, 0.1303, 0.0496], ["As", 0.6144, 0.8938, 0.0464], ["As", 0.8708, 0.6367, 0.034], ["Ga", 0.013, 0.2494, 0.0132], ["In", 0.2862, 0.0045, 0.9943], ["Ga", 0.9401, 0.8164, 0.0007], ["In", 0.2914, 0.5091, 0.992], ["Ga", 0.4781, 0.2723, 0.0022], ["In", 0.7362, 0.029, 0.0029], ["Ga", 0.4915, 0.7781, 0.0032], ["In", 0.7172, 0.5539, 0.9783], ["Al", 0.6315, 0.1683, 0.9249], ["Al", 0.7405, 0.9063, 0.5115], ["Al", 0.6464, 0.0858, 0.7861], ["Al", 0.2566, 0.5242, 0.5959], ["N", 0.6518, 0.338, 0.7306], ["Al", 0.5352, 0.035, 0.5543], ["N", 0.0473, 0.7613, 0.6981], ["Al", 0.9554, 0.0553, 0.8606], ["Si", 0.8681, 0.6308, 0.8256], ["Al", 0.9133, 0.2435, 0.7907], ["N", 0.6272, 0.9361, 0.6465], ["O", 0.3874, 0.9116, 0.8358], ["Al", 0.7151, 0.1662, 0.519], ["O", 0.3597, 0.9465, 0.91], ["Al", 0.1611, 0.6262, 0.5147], ["N", 0.4029, 0.9964, 0.7639], ["Al", 0.6745, 0.4282, 0.6458], ["N", 0.7482, 0.6967, 0.677], ["O", 0.9031, 0.5672, 0.4796], ["Al", 0.3811, 0.3328, 0.5542], ["Al", 0.4363, 0.4753, 0.8012], ["N", 0.4625, 0.7534, 0.7882], ["Al", 0.7316, 0.6727, 0.8785], ["O", 0.0543, 0.2128, 0.7726], ["Al", 0.5976, 0.4118, 0.5537], ["O", 0.8479, 0.9334, 0.7731], ["N", 0.4126, 0.509, 0.7481], ["N", 0.81, 0.3769, 0.6678], ["N", 0.2472, 0.8744, 0.7088], ["Al", 0.4031, 0.1485, 0.783], ["O", 0.8986, 0.427, 0.5742], ["N", 0.3783, 0.3649, 0.9757], ["Al", 0.4462, 0.8173, 0.5173], ["N", 0.4256, 0.1769, 0.5677], ["O", 0.7625, 0.1457, 0.6463], ["Al", 0.4647, 0.6448, 0.653], ["N", 0.4076, 0.7224, 0.8869], ["Al", 0.9959, 0.9071, 0.6907], ["N", 0.6529, 0.0694, 0.7299], ["N", 0.6476, 0.8103, 0.8958], ["O", 0.035, 0.989, 0.6503], ["N", 0.0084, 0.4198, 0.9003], ["N", 0.2683, 0.1238, 0.9457], ["O", 0.7897, 0.1547, 0.4734], ["O", 0.3032, 0.6704, 0.5007], ["O", 0.7724, 0.1698, 0.7988], ["Al", 0.5194, 0.8342, 0.6112], ["Al", 0.2478, 0.5059, 0.7454], ["N", 0.9309, 0.2296, 0.8465], ["O", 0.6399, 0.5743, 0.7492], ["O", 0.3989, 0.9869, 0.6817], ["N", 0.5536, 0.3593, 0.6111], ["Al", 0.3321, 0.277, 0.9353], ["O", 0.9701, 0.5197, 0.7122], ["Si", 0.7041, 0.6638, 0.6295], ["O", 0.2496, 0.3695, 0.9045], ["Al", 0.6452, 0.6889, 0.7156], ["N", 0.9077, 0.6575, 0.5596], ["N", 0.8561, 0.1732, 0.5467], ["O", 0.3188, 0.5635, 0.8185], ["Al", 0.1169, 0.1338, 0.9302], ["O", 0.8717, 0.9066, 0.5373], ["N", 0.6445, 0.0241, 0.516], ["O", 0.21, 0.8021, 0.871], ["N", 0.1499, 0.4735, 0.491], ["Al", 0.9189, 0.6973, 0.5049], ["N", 0.754, 0.1239, 0.9518], ["O", 0.283, 0.2731, 0.513], ["O", 0.6392, 0.29, 0.528], ["N", 0.1007, 0.8104, 0.7776], ["N", 0.7538, 0.5367, 0.6133], ["O", 0.4131, 0.4779, 0.4608], ["N", 0.0262, 0.0873, 0.4808], ["Al", 0.5598, 0.4628, 0.7269], ["Al", 0.9406, 0.2814, 0.5721], ["N", 0.8974, 0.1884, 0.7144], ["Al", 0.2453, 0.6709, 0.9032], ["Al", 0.7417, 0.7832, 0.9442], ["O", 0.2345, 0.3522, 0.7384], ["N", 0.1147, 0.5129, 0.7749], ["Si", 0.7103, 0.0419, 0.6231], ["Al", 0.8309, 0.0383, 0.7269], ["O", 0.5168, 0.6822, 0.5108], ["Si", 0.4695, 0.9008, 0.7967], ["O", 0.5327, 0.1607, 0.8094], ["Al", 0.5817, 0.2122, 0.7166], ["O", 0.2818, 0.202, 0.8066], ["O", 0.4393, 0.2199, 0.7371], ["O", 0.0445, 0.2795, 0.534], ["N", 0.4145, 0.8779, 0.4689], ["N", 0.8382, 0.8942, 0.965], ["O", 0.3748, 0.3212, 0.6652], ["O", 0.9779, 0.7001, 0.8426], ["Si", 0.5462, 0.7102, 0.9132], ["Al", 0.1495, 0.4786, 0.9129], ["O", 0.8986, 0.3791, 0.7646], ["O", 0.5633, 0.0557, 0.8954], ["Al", 0.6238, 0.6659, 0.7914], ["Al", 0.0661, 0.1344, 0.7277], ["Al", 0.8728, 0.23, 0.6617], ["N", 0.0107, 0.9954, 0.7352], ["N", 0.6547, 0.2812, 0.8767], ["Al", 0.8046, 0.339, 0.7223], ["Al", 0.108, 0.0276, 0.521], ["N", 0.3912, 0.2102, 0.8852], ["Si", 0.1549, 0.7738, 0.732], ["Al", 0.7539, 0.8456, 0.6607], ["Si", 0.3079, 0.8859, 0.662], ["Al", 0.6521, 0.9566, 0.8707], ["O", 0.2518, 0.0228, 0.5153], ["O", 0.8177, 0.9806, 0.6022], ["Al", 0.6584, 0.6425, 0.503], ["Al", 0.5546, 0.0167, 0.6872], ["N", 0.1544, 0.6086, 0.5693], ["Al", 0.886, 0.8118, 0.58], ["N", 0.2075, 0.589, 0.9457], ["Al", 0.9266, 0.2062, 0.4955], ["O", 0.439, 0.3555, 0.8271], ["Al", 0.4131, 0.0842, 0.9167], ["N", 0.7484, 0.7204, 0.8233], ["Al", 0.8831, 0.5143, 0.9085], ["N", 0.5909, 0.7089, 0.9628], ["Al", 0.4235, 0.6657, 0.8339], ["Al", 0.406, 0.6721, 0.7439], ["N", 0.5708, 0.6909, 0.6168], ["Si", 0.0399, 0.3119, 0.8681], ["O", 0.6166, 0.1021, 0.5932], ["Al", 0.7851, 0.4714, 0.4828], ["Al", 0.7761, 0.1919, 0.8547], ["O", 0.7734, 0.778, 0.6109], ["N", 0.4534, 0.4601, 0.5416], ["O", 0.5063, 0.1758, 0.9547], ["Al", 0.8531, 0.0261, 0.9292], ["Al", 0.3167, 0.2554, 0.7086], ["O", 0.9665, 0.2851, 0.6238], ["O", 0.2462, 0.3855, 0.5747], ["Al", 0.6892, 0.4418, 0.8851], ["Al", 0.5205, 0.2054, 0.6155], ["Al", 0.1722, 0.5129, 0.8261], ["N", 0.229, 0.1241, 0.7169], ["Si", 0.0363, 0.6579, 0.5934], ["O", 0.38, 0.8623, 0.9822], ["Al", 0.1618, 0.3655, 0.5306], ["Al", 0.9115, 0.4429, 0.6317], ["Si", 0.9792, 0.5015, 0.7595], ["O", 0.0404, 0.2088, 0.9644], ["O", 0.1261, 0.2028, 0.8824], ["N", 0.8076, 0.5312, 0.8581], ["Al", 0.0829, 0.8076, 0.8343], ["N", 0.5532, 0.4961, 0.6729], ["N", 0.1461, 0.3595, 0.8335], ["N", 0.7629, 0.7608, 0.4925], ["O", 0.3943, 0.7946, 0.6421], ["N", 0.0605, 0.0178, 0.5711], ["O", 0.1659, 0.5813, 0.8714], ["O", 0.0625, 0.7252, 0.4965], ["O", 0.5383, 0.5715, 0.8211], ["O", 0.6023, 0.5887, 0.8935], ["O", 0.8427, 0.9299, 0.6886], ["Al", 0.9766, 0.6365, 0.6815], ["N", 0.8212, 0.6581, 0.9264], ["Al", 0.7356, 0.8536, 0.7932], ["O", 0.9983, 0.0424, 0.9118], ["O", 0.5388, 0.1588, 0.6664], ["Si", 0.0928, 0.9322, 0.6114], ["Al", 0.5106, 0.2498, 0.8532], ["Si", 0.0016, 0.9249, 0.779], ["N", 0.4792, 0.8931, 0.5628], ["O", 0.2529, 0.663, 0.7328], ["Al", 0.4163, 0.5646, 0.5053], ["N", 0.0287, 0.803, 0.6014], ["N", 0.8878, 0.3521, 0.469], ["O", 0.7629, 0.4375, 0.9309], ["Si", 0.8184, 0.5412, 0.568], ["N", 0.3629, 0.5364, 0.6329], ["Al", 0.3141, 0.1366, 0.5345], ["Si", 0.3077, 0.0018, 0.7251], ["O", 0.4944, 0.7047, 0.7028], ["N", 0.0208, 0.954, 0.8277], ["Si", 0.4498, 0.4256, 0.6459], ["Al", 0.9071, 0.0378, 0.5651], ["Al", 0.2633, 0.2695, 0.8605], ["O", 0.669, 0.7837, 0.7538], ["N", 0.6132, 0.9438, 0.8121], ["N", 0.7951, 0.0375, 0.8728], ["N", 0.6673, 0.5591, 0.4552], ["Si", 0.3414, 0.8586, 0.8766], ["N", 0.9983, 0.5735, 0.6329], ["O", 0.229, 0.9231, 0.6247], ["Al", 0.1758, 0.2905, 0.7852], ["O", 0.8955, 0.5913, 0.7808], ["N", 0.7168, 0.5181, 0.5325]]}, "structure_after_r2scan": {"lattice_angstrom": [[11.782, 0.0, 0.0], [0.0, 11.782, 0.0], [0.0, 0.0, 33.678]], "sites_fractional": [["Ga", 0.0149, 0.0129, 0.4325], ["In", 0.279, 0.3371, 0.4504], ["Ga", 0.0114, 0.4324, 0.4638], ["In", 0.2873, 0.7705, 0.4389], ["Ga", 0.4836, 0.9609, 0.4432], ["In", 0.7763, 0.2452, 0.4269], ["Ga", 0.5312, 0.4946, 0.4282], ["In", 0.74, 0.6995, 0.429], ["As", 0.1134, 0.377, 0.399], ["As", 0.3861, 0.1336, 0.4073], ["As", 0.1212, 0.8661, 0.3974], ["As", 0.3968, 0.6261, 0.3924], ["As", 0.6223, 0.3554, 0.3871], ["As", 0.9001, 0.1162, 0.3848], ["As", 0.6182, 0.8651, 0.3967], ["As", 0.9087, 0.6141, 0.3926], ["Ga", 0.0105, 0.2558, 0.3479], ["In", 0.2558, 0.0077, 0.3544], ["Ga", 0.9953, 0.7475, 0.3485], ["In", 0.2491, 0.502, 0.3513], ["Ga", 0.4918, 0.2356, 0.3504], ["In", 0.7446, 0.9925, 0.3493], ["Ga", 0.5015, 0.7531, 0.3482], ["In", 0.7576, 0.5057, 0.3495], ["As", 0.1151, 0.125, 0.3061], ["As", 0.385, 0.375, 0.3061], ["As", 0.1151, 0.625, 0.3061], ["As", 0.385, 0.875, 0.3061], ["As", 0.6151, 0.125, 0.3061], ["As", 0.885, 0.375, 0.3061], ["As", 0.6151, 0.625, 0.3061], ["As", 0.885, 0.875, 0.3061], ["Ga", 0.0, 0.0, 0.2624], ["In", 0.25, 0.25, 0.2624], ["Ga", 0.0, 0.5, 0.2624], ["In", 0.25, 0.75, 0.2624], ["Ga", 0.5, 0.0, 0.2624], ["In", 0.75, 0.25, 0.2624], ["Ga", 0.5, 0.5, 0.2624], ["In", 0.75, 0.75, 0.2624], ["As", 0.1151, 0.375, 0.2186], ["As", 0.385, 0.125, 0.2186], ["As", 0.1151, 0.875, 0.2186], ["As", 0.385, 0.625, 0.2186], ["As", 0.6151, 0.375, 0.2186], ["As", 0.885, 0.125, 0.2186], ["As", 0.6151, 0.875, 0.2186], ["As", 0.885, 0.625, 0.2186], ["Ga", 0.0, 0.25, 0.1749], ["In", 0.25, 0.0, 0.1749], ["Ga", 0.0, 0.75, 0.1749], ["In", 0.25, 0.5, 0.1749], ["Ga", 0.5, 0.25, 0.1749], ["In", 0.75, 0.0, 0.1749], ["Ga", 0.5, 0.75, 0.1749], ["In", 0.75, 0.5, 0.1749], ["As", 0.1151, 0.125, 0.1312], ["As", 0.385, 0.375, 0.1312], ["As", 0.1151, 0.625, 0.1312], ["As", 0.385, 0.875, 0.1312], ["As", 0.6151, 0.125, 0.1312], ["As", 0.885, 0.375, 0.1312], ["As", 0.6151, 0.625, 0.1312], ["As", 0.885, 0.875, 0.1312], ["Ga", 0.0001, 1.0, 0.0886], ["In", 0.2413, 0.259, 0.0872], ["Ga", 0.9935, 0.5068, 0.0857], ["In", 0.2391, 0.755, 0.0835], ["Ga", 0.4951, 0.0044, 0.0905], ["In", 0.7398, 0.2636, 0.0865], ["Ga", 0.5, 0.4989, 0.0856], ["In", 0.7494, 0.7493, 0.0865], ["As", 0.1163, 0.394, 0.0415], ["As", 0.3787, 0.1241, 0.0495], ["As", 0.1004, 0.8868, 0.0368], ["As", 0.3799, 0.6222, 0.0452], ["As", 0.6126, 0.384, 0.0359], ["As", 0.875, 0.122, 0.0505], ["As", 0.6071, 0.8817, 0.0482], ["As", 0.8648, 0.6233, 0.035], ["Ga", 0.0058, 0.2396, 0.0146], ["In", 0.272, 0.9953, 0.9983], ["Ga", 0.9292, 0.8002, 0.0016], ["In", 0.2806, 0.4926, 0.9924], ["Ga", 0.4678, 0.2564, 0.0026], ["In", 0.7285, 0.0144, 0.0053], ["Ga", 0.481, 0.7658, 0.0056], ["In", 0.7011, 0.5351, 0.98], ["Al", 0.6147, 0.1437, 0.9268], ["Al", 0.7273, 0.8781, 0.5124], ["Al", 0.6282, 0.06, 0.7878], ["Al", 0.2421, 0.4926, 0.5994], ["N", 0.6343, 0.3065, 0.7337], ["Al", 0.5186, 0.9984, 0.555], ["N", 0.022, 0.7285, 0.7018], ["Al", 0.9399, 0.0316, 0.8624], ["Si", 0.8476, 0.6048, 0.8285], ["Al", 0.8953, 0.2141, 0.7927], ["N", 0.6101, 0.9043, 0.6491], ["O", 0.371, 0.8842, 0.8376], ["Al", 0.7005, 0.1373, 0.5207], ["O", 0.3378, 0.9226, 0.9118], ["Al", 0.1556, 0.6049, 0.5201], ["N", 0.3828, 0.9659, 0.7659], ["Al", 0.6555, 0.3952, 0.6463], ["N", 0.7435, 0.664, 0.6782], ["O", 0.9007, 0.5435, 0.4801], ["Al", 0.3711, 0.3026, 0.5564], ["Al", 0.4147, 0.4474, 0.8035], ["N", 0.4481, 0.7246, 0.7905], ["Al", 0.7133, 0.6468, 0.8815], ["O", 0.0352, 0.1804, 0.7749], ["Al", 0.5867, 0.3846, 0.5539], ["O", 0.8295, 0.9059, 0.7759], ["N", 0.3949, 0.4789, 0.7503], ["N", 0.7907, 0.3451, 0.6689], ["N", 0.2254, 0.8434, 0.711], ["Al", 0.384, 0.1178, 0.7845], ["O", 0.8844, 0.3952, 0.577], ["N", 0.3683, 0.348, 0.9757], ["Al", 0.4196, 0.7759, 0.5203], ["N", 0.4081, 0.1443, 0.5698], ["O", 0.7386, 0.1174, 0.6496], ["Al", 0.4482, 0.6128, 0.6561], ["N", 0.3901, 0.6986, 0.8891], ["Al", 0.978, 0.8758, 0.6929], ["N", 0.6329, 0.0401, 0.732], ["N", 0.6315, 0.7862, 0.8979], ["O", 0.0198, 0.9592, 0.6533], ["N", 0.992, 0.3948, 0.9018], ["N", 0.2539, 0.1046, 0.9484], ["O", 0.7738, 0.1351, 0.475], ["O", 0.3023, 0.6535, 0.5117], ["O", 0.7541, 0.1426, 0.8013], ["Al", 0.5011, 0.8026, 0.6136], ["Al", 0.2289, 0.4765, 0.7463], ["N", 0.9146, 0.2033, 0.8486], ["O", 0.6244, 0.5435, 0.7511], ["O", 0.3792, 0.9543, 0.6844], ["N", 0.5338, 0.3265, 0.614], ["Al", 0.3178, 0.256, 0.9364], ["O", 0.9332, 0.4934, 0.7148], ["Si", 0.6898, 0.6316, 0.6306], ["O", 0.2363, 0.3495, 0.9054], ["Al", 0.6343, 0.657, 0.7167], ["N", 0.895, 0.6255, 0.5618], ["N", 0.8424, 0.144, 0.549], ["O", 0.2996, 0.5397, 0.8198], ["Al", 0.1026, 0.1136, 0.9318], ["O", 0.8526, 0.8799, 0.5415], ["N", 0.6288, 0.9948, 0.5165], ["O", 0.192, 0.7769, 0.8726], ["N", 0.1469, 0.4532, 0.4957], ["Al", 0.9124, 0.6703, 0.5068], ["N", 0.7402, 0.1054, 0.9534], ["O", 0.2741, 0.2453, 0.5143], ["O", 0.6237, 0.2569, 0.5327], ["N", 0.0817, 0.7819, 0.7801], ["N", 0.7338, 0.504, 0.6134], ["O", 0.4065, 0.4601, 0.4623], ["N", 0.0085, 0.0586, 0.4837], ["Al", 0.5433, 0.4318, 0.729], ["Al", 0.9308, 0.2508, 0.574], ["N", 0.8792, 0.1589, 0.7162], ["Al", 0.2266, 0.6462, 0.9035], ["Al", 0.7259, 0.7629, 0.9464], ["O", 0.2155, 0.3226, 0.7413], ["N", 0.094, 0.4889, 0.7751], ["Si", 0.6906, 0.0122, 0.6257], ["Al", 0.8146, 0.0084, 0.7286], ["O", 0.5117, 0.6528, 0.5126], ["Si", 0.4525, 0.8725, 0.7983], ["O", 0.5133, 0.1352, 0.8112], ["Al", 0.5625, 0.1827, 0.7175], ["O", 0.2643, 0.1714, 0.8087], ["O", 0.4208, 0.1898, 0.7391], ["O", 0.0364, 0.2517, 0.5371], ["N", 0.4062, 0.8568, 0.4736], ["N", 0.8231, 0.8749, 0.967], ["O", 0.3562, 0.2922, 0.6688], ["O", 0.9558, 0.676, 0.846], ["Si", 0.5295, 0.6881, 0.9159], ["Al", 0.1329, 0.4554, 0.9137], ["O", 0.8801, 0.3486, 0.767], ["O", 0.5463, 0.029, 0.8984], ["Al", 0.6065, 0.6355, 0.793], ["Al", 0.0459, 0.1049, 0.7292], ["Al", 0.8535, 0.1985, 0.6631], ["N", 0.9909, 0.9659, 0.7373], ["N", 0.6369, 0.2563, 0.8784], ["Al", 0.7869, 0.3103, 0.7236], ["Al", 0.0904, 0.9965, 0.5235], ["N", 0.3756, 0.1856, 0.8878], ["Si", 0.1328, 0.7417, 0.7341], ["Al", 0.7404, 0.8162, 0.6605], ["Si", 0.2885, 0.8528, 0.6643], ["Al", 0.6356, 0.9318, 0.8726], ["O", 0.2338, 0.9937, 0.5178], ["O", 0.802, 0.9532, 0.6071], ["Al", 0.6521, 0.6168, 0.5035], ["Al", 0.5357, 0.9854, 0.6892], ["N", 0.1399, 0.5794, 0.5746], ["Al", 0.8712, 0.7777, 0.581], ["N", 0.1892, 0.5676, 0.9466], ["Al", 0.912, 0.1798, 0.4974], ["O", 0.4072, 0.3303, 0.8317], ["Al", 0.3948, 0.0595, 0.9191], ["N", 0.7277, 0.6933, 0.8258], ["Al", 0.8664, 0.4891, 0.911], ["N", 0.5749, 0.6908, 0.9655], ["Al", 0.4066, 0.6388, 0.836], ["Al", 0.3899, 0.6426, 0.7459], ["N", 0.5558, 0.6622, 0.6218], ["Si", 0.025, 0.2867, 0.8694], ["O", 0.5985, 0.0669, 0.5947], ["Al", 0.7818, 0.4497, 0.4819], ["Al", 0.759, 0.1667, 0.8566], ["O", 0.7556, 0.747, 0.6113], ["N", 0.4426, 0.4313, 0.544], ["O", 0.4923, 0.1535, 0.9573], ["Al", 0.8361, 0.005, 0.9305], ["Al", 0.2974, 0.2252, 0.7111], ["O", 0.9507, 0.2521, 0.6263], ["O", 0.2366, 0.3556, 0.5771], ["Al", 0.6726, 0.415, 0.8877], ["Al", 0.503, 0.1722, 0.6161], ["Al", 0.1519, 0.4887, 0.8262], ["N", 0.2093, 0.0942, 0.7201], ["Si", 0.0199, 0.6262, 0.5976], ["O", 0.3728, 0.8578, 0.9872], ["Al", 0.154, 0.3381, 0.5322], ["Al", 0.8951, 0.4104, 0.6337], ["Si", 0.9574, 0.4735, 0.7611], ["O", 0.0316, 0.192, 0.9668], ["O", 0.1126, 0.1811, 0.8843], ["N", 0.7881, 0.5071, 0.8617], ["Al", 0.0629, 0.7806, 0.8363], ["N", 0.5379, 0.4645, 0.6752], ["N", 0.1293, 0.3346, 0.8341], ["N", 0.7578, 0.7343, 0.4945], ["O", 0.3764, 0.7618, 0.6454], ["N", 0.0432, 0.9874, 0.5741], ["O", 0.1467, 0.5567, 0.8718], ["O", 0.0558, 0.7046, 0.5029], ["O", 0.5195, 0.5413, 0.8233], ["O", 0.5839, 0.5651, 0.8971], ["O", 0.8245, 0.8983, 0.6909], ["Al", 0.935, 0.6121, 0.6839], ["N", 0.8027, 0.6335, 0.9303], ["Al", 0.7162, 0.8254, 0.7947], ["O", 0.9823, 0.0223, 0.914], ["O", 0.5177, 0.1261, 0.6678], ["Si", 0.0746, 0.9015, 0.6139], ["Al", 0.4921, 0.2248, 0.8549], ["Si", 0.9829, 0.8967, 0.7812], ["N", 0.4627, 0.8578, 0.565], ["O", 0.236, 0.6342, 0.7353], ["Al", 0.4084, 0.5383, 0.5082], ["N", 0.0094, 0.7719, 0.6056], ["N", 0.8839, 0.3277, 0.4723], ["O", 0.7459, 0.4129, 0.9335], ["Si", 0.805, 0.5092, 0.569], ["N", 0.3453, 0.5053, 0.6374], ["Al", 0.3011, 0.1074, 0.5345], ["Si", 0.2873, 0.9709, 0.7268], ["O", 0.4818, 0.6731, 0.7055], ["N", 0.0034, 0.9276, 0.8299], ["Si", 0.4329, 0.3936, 0.6486], ["Al", 0.8898, 0.0085, 0.5687], ["Al", 0.2548, 0.2521, 0.8608], ["O", 0.6547, 0.7523, 0.7552], ["N", 0.595, 0.9174, 0.8139], ["N", 0.7787, 0.013, 0.8752], ["N", 0.6651, 0.5395, 0.4554], ["Si", 0.3236, 0.8339, 0.8784], ["N", 0.9753, 0.5443, 0.6368], ["O", 0.2111, 0.8903, 0.6269], ["Al", 0.1575, 0.2569, 0.7871], ["O", 0.8756, 0.5598, 0.7848], ["N", 0.7079, 0.4875, 0.5322]]}, "definitions": "The barrier for holes is the channel's valence edge less the insulator's, and that for electrons is the insulator's conduction edge less the channel's. By our own rule, the glass's valence edge passes over one filled level for every 20 anions, which in oxides usually puts it 0.2 to 0.7 eV under the highest, and with nitrogen can put it further. Its conduction edge passes over up to as many empty levels that are spread over fewer than ten atoms.", "run_times": ["r²SCAN and HSE06 on the channel's crystal in our DFT code (8 atoms): 279 s on 16 vCPUs (AMD EPYC).", "melt, quench and vibrations of the glass with PET-MAD, 6 runs (137 atoms): 1,323 to 1,389 s each on 4 vCPUs (Intel Xeon).", "r²SCAN relaxation of the glass in our DFT code, 6 runs (137 atoms): 91 to 356 s each on 16 vCPUs (AMD EPYC, Intel Xeon).", "levels of the glass in our DFT code, once with HSE06 and twice with dielectric-dependent PBE0, 6 runs (137 atoms): 165 to 398 s each on 16 vCPUs (AMD EPYC, Intel Xeon).", "melt and quench of the insulator on the channel with PET-MAD, 10 runs (280 atoms): 693 to 2,501 s each on 16 vCPUs (AMD EPYC, Intel Xeon).", "r²SCAN relaxation of the stack in our DFT code, 10 runs (280 atoms): 294 to 865 s each on 16 vCPUs (AMD EPYC, Intel Xeon)."]}